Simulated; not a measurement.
{"formula": "Zr2Ni2Sn", "space_group": "P4/mbm", "property": "relaxed structure and formation energy", "method": {"name": "r²SCAN", "program": "dft", "known_error": "On alloys and other crystals with few anions or none in our tests, it missed measured formation enthalpies by 0.05 eV per atom and volumes by 1.5% on average. Its competing phases and elements may have used one too. Put on one zero, their energies agreed within 0.13 meV per atom in nine of ten, but about one magnetic run in fifty ended in another state."}, "notes": ["A learned potential took the relaxation's first steps, and DFT finished it. No distortion of lower symmetry was looked for, except any that an order of spins or orbitals brings, so the crystal may be unstable against one.", "The values with spin–orbit coupling rest on a further run, with no atom moved. All the others leave it out.", "The hull is built from a list of measured and predicted phases of these elements, in the same method. Most of those were relaxed by a learned potential and then loosely by DFT, which in a few left the potential's cell as it was.", "In our tests the cohesive energies of 22 transition metals missed by 0.4 eV per atom on average, and a compound carries its elements' errors in proportion.", "The states at the Fermi level are averaged over about 0.1 eV.", "The formation energy is relative to ω-Zr (lower in r²SCAN than its usual form), ferromagnetic fcc Ni and grey Sn.", "A real form can lie above another if it is made at high pressure or temperature. DFT can also misrank two forms, as r²SCAN puts rutile above anatase, and hcp Co above bcc.", "r²SCAN puts grey tin, the reference for Sn, about 0.1 eV per atom too far below white tin, the metal (against the real difference in Mehl et al., arXiv:2010.07168). So a metal's formation energy can be about 0.1 eV too high for each Sn atom, as our fit to measured intermetallics also finds, with a wide scatter. That changes its energy above the hull only where elemental Sn is a competing phase."], "structure": {"cell": {"a": 7.076, "c": 3.411}, "sites": [["Zr", "4g", 0.1693, 0.6693, 0], ["Ni", "4h", 0.3752, 0.8752, 0.5], ["Sn", "2b", 0, 0, 0.5]], "relaxed_in": "r²SCAN", "before_relaxation": {"source": "a measured one from the Crystallography Open Database", "space_group": "P4/mbm", "cell": {"a": 7.066, "c": 3.414}, "sites": [["Zr", "4g", 0.169, 0.669, 0], ["Ni", "4h", 0.374, 0.874, 0.5], ["Sn", "2b", 0, 0, 0.5]]}}, "values": {"formation_energy_eV_per_atom": -0.589, "energy_above_hull_meV_per_atom": 46, "cohesive_energy_eV_per_atom": 5.38, "band_gap_eV": 0.0, "states_at_fermi_level_per_eV_per_atom": 0.46, "unenhanced_sommerfeld_coefficient_mJ_per_K2_per_mol_of_atoms": 1.09, "density_g_per_cm3": 8.14, "volume_Å3_per_atom": 17.08, "magnetic_order": "none", "formation_energy_with_spin_orbit_eV_per_atom": -0.589, "band_gap_with_spin_orbit_eV": 0.0, "states_at_fermi_level_with_spin_orbit_per_eV_per_atom": 0.46, "dimensions_of_bonding": 3, "is_polar": false, "nearest_neighbours_Å": {"Ni–Ni": 2.5, "Zr–Ni": 2.67, "Ni–Sn": 2.8}, "neighbours": {"Zr": "6 Ni (2 at 2.67 and 4 at 2.71 Å), 4 Sn at 3.13 Å and 3 Zr (1 at 3.39 and 2 at 3.41 Å)", "Ni": "1 Ni at 2.50 Å, 6 Zr (2 at 2.67 and 4 at 2.71 Å) and 2 Sn at 2.80 Å", "Sn": "4 Ni at 2.80 Å, 8 Zr at 3.13 Å and 2 Sn at 3.41 Å"}, "lowest_mixture_of_other_formulas": [{"formula": "ZrNiSn", "space_group": "F-43m", "share_of_atoms": 0.6, "formation_energy_eV_per_atom": -0.754, "structure_is_from": "the Materials Project"}, {"formula": "ZrNi", "space_group": "Cmcm", "share_of_atoms": 0.4, "formation_energy_eV_per_atom": -0.456, "structure_is_from": "the Materials Project"}], "energy_above_that_mixture_meV_per_atom": 46}, "measured": ["Measured at an unlisted temperature: a = 7.066 Å and c = 3.414 Å (Russian Metallurgy, page 122, 1994; COD 1540999). The relaxed volume is 0.2% larger. In the measured cell, the relaxed fractional coordinates put every atom within 0.02 Å of its measured place.", "Measured: volume 17.05 Å³/atom (diffraction)."], "notes_on_the_results": {"notes": ["Another structure of this formula, one from the Materials Project in space group P4_2/mnm, lies 9 meV per atom below the crystal. That structure has a formation energy of −0.598 eV per atom and 17.0 Å³ per atom, and is listed with 20 atoms in its primitive cell. On its own mesh of k-points, that structure's gap is zero in r²SCAN. The Materials Project or the COD lists a sample in that space group.", "The relaxed crystal is itself among the listed phases, one from the Materials Project, and the Materials Project or the COD lists a sample in its space group.", "No lower state came from starting with parallel spins."]}, "run_times": {"relaxation_and_ground_state": ["r²SCAN single point, 5 runs (10 atoms): from 7 s (72 k-points, spin-polarised) to 23 s (500 k-points) on 4 vCPUs, summing to 65 s.", "r²SCAN relaxation (10 atoms, 216 k-points, 5 steps): 15 s on 4 vCPUs (AMD EPYC 9R45).", "r²SCAN single point with band energies (10 atoms, 252 k-points, bands at 148 k-points): 7 s on 16 vCPUs (AMD EPYC 9R45).", "r²SCAN single point with density of states (10 atoms, 108 k-points, 864-point k-mesh for the density of states): 11 s on 4 vCPUs (AMD EPYC 9R45).", "r²SCAN+SOC single point with density of states (10 atoms, 108 k-points, 864-point k-mesh for the density of states): 29 s on 16 vCPUs (AMD EPYC).", "Together these used 16 vCPU-minutes."]}}